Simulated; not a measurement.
{"formula": "V6Mo5Mn", "space_group": "Immm", "property": "electric field gradients and quadrupole couplings", "method": {"name": "r²SCAN", "program": "dft", "known_error": "In our tests on 74 crystals, none a known magnet or with a U, 83 quadrupole couplings lay typically 10% from the measured ones, but small ones can be far off, and in four salts with nearly degenerate d orbitals Fe's Mössbauer splittings were mostly 1.6 to 3 times too large."}, "notes": ["The gradients are those of the magnetic state, whose order, uneven filling of the orbitals or slight distortion can give a site a gradient or an asymmetry that the structure's symmetry forbids. An NQR line leaves out the hyperfine field of that order, which would split it.", "The remaining notes are on the crystal's structure and ground state.", "r²SCAN can give a metal moments that are too large, or that the real one lacks, and can choose the wrong order."], "caution": "Some of these results are doubtful; see the notes after them.", "structure": {"cell": {"a": 4.267, "b": 6.087, "c": 13.032}, "sites": [["V", "4g", 0, 0.2487, 0], ["V", "8l", 0, 0.2511, 0.3329], ["Mo", "2b", 0, 0.5, 0.5], ["Mo", "4i", 0, 0, 0.1676], ["Mo", "4j", 0.5, 0, 0.3369], ["Mn", "2c", 0.5, 0.5, 0]], "relaxed_in": "r²SCAN", "starting_structure": "a calculated one from the Alexandria database"}, "values": {"sites": null}, "ground_state": {"method": "r²SCAN", "program": "dft", "energy_above_hull_meV_per_atom": 26, "magnetic_order": "antiferromagnetic"}, "notes_on_the_results": {"notes": ["The gradients are for atoms at rest. Vzz is the tensor's principal value of largest size, in 10²¹ V/m², and η its asymmetry. C_Q is the size of eQVzz/h, for ⁵¹V, which has spin 7/2 and Q = −52 mb (Stone, IAEA, INDC(NDS)-0833, 2021). A site's number counts its element's sites in the structure's order. None is given as a value, since a gradient at V didn't settle.", "The gradient at V1 didn't settle, since its Vzz of about −0.19 changes by 0.11 on a coarser mesh of k-points.", "At V2, Vzz = +0.58 along its bonds to Mn and Mo and η = 0.02, so ⁵¹V has C_Q = 0.725 MHz and its highest NQR line at 0.155 MHz. A coarser mesh of k-points changes it by 8%.", "By Löwdin's projections, V2's d orbitals hold 3.92 electrons, and dxy + dx²−y² − (dxz + dyz)/2 − dz² is +0.07, with z along the axis of Vzz. These counts move charge from anions to cations, so they compare only between sites with like neighbours, and to about 0.03 electron. A positive imbalance makes Vzz more positive, but uneven p orbitals, which aren't counted, often outweigh it.", "Vzz at other sites: Mo1 +4.41, Mo2 −0.75, Mo3 −2.10, Mn −0.61. Vzz at Mo2 is unsure, since it changes much with the k-points.", "At another element's site that isn't called unsure, a coarser mesh of k-points may change the gradient by up to a quarter, or by 0.04 × 10²¹ V/m² where it is small."]}, "run_times": {"this_property": ["r²SCAN single point with electric field gradients, 2 runs (24 atoms, spin-polarised): 2.4 min (270 k-points) and 3.8 min (576 k-points) on 16 vCPUs (AMD EPYC).", "r²SCAN single point (24 atoms, 270 k-points, spin-polarised): 1.8 min on 16 vCPUs (AMD EPYC).", "Together these used 2.1 vCPU-hours."]}}